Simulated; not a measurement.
{"formula": "NaCl3", "space_group": "Pnma", "property": "orbital make-up of the electronic states", "method": {"name": "r²SCAN, with Löwdin's projections of the states", "program": "our DFT code", "known_error": "In our tests on 61 crystals, our DFT code and VASP agreed within 0.05 eV on a centre and 1 point on a share nine times in ten, but another choice of orbitals often changes a share by 10 to 60% of itself, and typically moves a centre by 0.1 eV, or by 0.3 for an early metal's d and 0.7 for a metal's p."}, "notes": ["Our DFT code projects the states on free atoms' orbitals, made orthogonal by Löwdin's method, and our own script averages over energy, so counts and shares are approximate.", "A shell's centre is the mean energy of the middle 80% of its filled states, over all its element's atoms, and its marks are the means around their 10% and 90% points. Its count includes its share of the bonds, so a formally empty shell has one too.", "Energies are from the valence-band top, and states are counted down to −17 eV. A shell may have gaps between its marks, so its centre is a mean and needn't be a level. Weight in a distant band can pull a mark far out, and the centre too.", "The shares of the highest filled and the lowest empty state are means over any states that are degenerate with them. Those within 0.3 eV can differ, since a flatter band nearby can outweigh that state.", "The rest of the states lies in shells that aren't named, such as most elements' outer s, or in no orbital, as between the atoms. Most metals' empty p shells aren't projected on, so their neighbours' counts and shares take in part of that weight.", "The remaining notes are on the crystal's structure and ground state.", "DFT overbinds the Cl₃⁻ ion. In our test of the free ion, Cl⁻ and Cl₂ bind by 1.07 eV in CCSD(T), but by 1.50 in r²SCAN and 1.29 in HSE06. So a crystal that holds it can seem more stable than it is, by about that difference for each ion. In our tests on three salts of Br₃⁻ and I₃⁻, which are measured from the solid halogens, r²SCAN and HSE06 differed by under 0.1 eV, against 0.6 to 0.7 for those of F₃⁻.", "The gap of a halide in r²SCAN is typically 25 to 35% too narrow, by our tests."], "caution": "The crystal's structure or ground state is in some doubt; see the notes after the results.", "structure": {"cell": {"a": 8.424, "b": 5.596, "c": 8.096}, "sites": [["Na", "4c", 0.1832, 0.25, 0.0594], ["Cl", "4c", 0.1219, 0.25, 0.552], ["Cl", "4c", 0.3592, 0.25, 0.363], ["Cl", "4c", 0.417, 0.25, 0.7919]], "relaxed_in": "r²SCAN", "starting_structure": "a calculated one from the Open Quantum Materials Database"}, "values": {"filled_shells": {"Cl 3p": {"electrons_per_atom": 5.3, "centre_eV": -1.69, "lower_mark_eV": -4.6, "upper_mark_eV": -0.2}}, "shares_within_0.3_eV_of_the_valence_band_top_percent": {"Cl 3p": 99, "the rest": 1}, "shares_within_0.3_eV_of_the_conduction_band_bottom_percent": {"Cl 3p": 93, "the rest": 7}, "shares_of_the_highest_filled_state_percent": {"Cl 3p": 100}, "shares_of_the_lowest_empty_state_percent": {"Cl 3p": 91, "the rest": 9}}, "ground_state": {"method": "r²SCAN", "program": "our DFT code", "energy_above_hull_meV_per_atom": 72, "magnetic_order": "none"}, "notes_on_the_results": {"notes": ["The remaining notes are on the crystal's structure and ground state.", "Another structure of this formula, one from OQMD in space group R-3m, lies 13 meV per atom below the crystal."]}, "run_times": {"this_property": ["Our DFT code, r²SCAN single point with density of states (16 atoms, 45 k-points, 490-point k-mesh for the density of states): 20 s on 16 vCPUs (AMD EPYC)."]}}